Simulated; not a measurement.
{"material": "amorphous Si₀.₈Sr₀.₂O₁.₈ on 3C-SiC", "family": "amorphous insulators on silicon, germanium and other cubic channels", "design": {"channel": "3C-SiC", "host": "Si", "guest": "Sr", "share": 0.2, "nitrogen": 0}, "what": "one periodic stack of amorphous Si₀.₈Sr₀.₂O₁.₈ and 3C-SiC(001), with two interfaces", "formula": "Sr6C60O74Si94", "method": "A stack is periodic, with two abrupt interfaces on 3C-SiC(001), and has no native oxide, interlayer, hydrogen or fixed charge. Both of the channel's faces end in Si. The insulator has just enough extra anions to take the electrons of the faces' cut bonds. The insulator was melted and quenched between the faces by the learned potential PET-MAD, with every mass set to 25 u, under restraints that keep the channel whole, its back bonds free of anions, the anions apart and the film unpolarised. Then r²SCAN relaxed it for up to about eight steps at one k-point, with the channel's inner planes held, and lined up the two sides by the potentials at their atoms. The insulator's edges are medians over 6 cells of the glass alone, which PET-MAD quenched and r²SCAN relaxed. They are from PBE0 with 1/ε∞ of exact exchange, in one snapshot of PET-MAD's zero-point and 300 K vibrations. The channel's edges are HSE06's at r²SCAN's lattice, with the valence edge raised as spin–orbit coupling raises r²SCAN's. The code is our DFT code, but for the channel's lattice and spin–orbit shift and the glass's ε∞, which are VASP's.", "check_against_measurements": {"summary": "This method failed its check, against internal photoemission from one group on 12 channels and photoemission from seven groups on silicon. Between channels, a change in the insulator's conduction edge over the channel's valence edge was 0.68 eV off (root mean square), where 0.5 was allowed and predicting no change gives 0.70. A change of insulator was 0.69 eV off for electrons, against 0.64, and 0.87 for holes, against 0.92. Without silica, both were about twice as far off as predicting no change. Against internal photoemission, the conduction edges of insulators other than silica lay 0.5 eV too low on silicon, on average, and 0.5 eV too high on germanium. Barriers for holes were 0.7 eV too high on average, and Al₂O₃'s and HfO₂'s on silicon 0.9 to 2.3 eV too high. Nine of the alloy channels weren't compared, SiGe among them. The channel's gap, which the barrier for electrons subtracts, is unchecked, as are the density, the permittivity and the bonds.", "properties": {}}, "caveats": ["The potential feels no long-range field, and it sets where the ions near the interface end up, and so the interface's dipole. Melting eight pairs again in r²SCAN moved their mean barriers by up to 0.7 eV, and the standard errors leave that out.", "A stack has a gap if r²SCAN gives it over 0.3 eV at its one k-point. The others are averaged in, and the mean is unsound if they are the majority.", "By our own rule, a cell is partly crystallised if its cations' strongest Bragg peak is over half a perfect crystal's. Glassy ones have 0.15 to 0.4 of it, and some lie between.", "The hybrid's gaps of these glasses can miss those of real films by about 2 eV either way. Silica's is 9.9 eV against a measured 8.9 (Afanas'ev and Stesmans, 2000)."], "against_photoemission": "This very pair wasn't compared. In the check's SiO₂ on 3C-SiC, the insulator's conduction edge over the channel's valence edge is within 0.1 eV of one group's measured value, and the barrier for holes is 1.09 eV above what follows from that group's gap of the insulator. This design may miss by another amount.", "this_stack": {"electron_barrier_ev": 3.538, "hole_barrier_ev": 2.435, "r2scan_gap_at_one_k_point_ev": 2.684}, "mean_of_all_stacks": {"electron_barrier_ev": 3.505, "hole_barrier_ev": 2.468, "percent_with_a_gap": 100.0}, "partly_crystallised": false, "strongest_bragg_peak_of_the_cations": 0.25, "mean_atom_of_the_channel_faces": {"bonds_to_insulator_anions": 2.0, "bonds_to_insulator_cations": 0.0, "bonds_along_the_face": 0.0, "share_with_under_four_bonds": 0.0}, "largest_force_left_ev_angstrom": 0.047, "quench_ps": 13.8, "structure_from_learned_potential": {"lattice_angstrom": [[8.708, 4.354, 0.0], [-4.354, 8.708, 0.0], [0.0, 0.0, 31.798]], "sites_fractional": [["Si", 0.0092, 0.0053, 0.4079], ["Si", 0.2867, 0.0973, 0.4073], ["Si", 0.2168, 0.4055, 0.4066], ["Si", 0.5055, 0.5016, 0.4078], ["Si", 0.3637, 0.7934, 0.4142], ["Si", 0.7312, 0.8989, 0.4163], ["Si", 0.5709, 0.1865, 0.4162], ["Si", 0.9339, 0.32, 0.4131], ["Si", 0.7979, 0.5981, 0.4091], ["Si", 0.0827, 0.6949, 0.4075], ["C", 0.2521, 0.251, 0.3741], ["C", 0.3431, 0.9444, 0.3769], ["C", 0.4466, 0.655, 0.3784], ["C", 0.5522, 0.3433, 0.3784], ["C", 0.6478, 0.0447, 0.3825], ["C", 0.7516, 0.7524, 0.3773], ["C", 0.856, 0.4505, 0.3763], ["C", 0.9528, 0.1595, 0.378], ["C", 0.047, 0.8506, 0.3748], ["C", 0.1507, 0.5507, 0.3745], ["Si", 0.1, 0.2026, 0.3413], ["Si", 0.1975, 0.898, 0.3412], ["Si", 0.3005, 0.6021, 0.3416], ["Si", 0.4032, 0.2986, 0.3415], ["Si", 0.4995, 0.9955, 0.3443], ["Si", 0.5992, 0.7042, 0.3434], ["Si", 0.7033, 0.3966, 0.3433], ["Si", 0.7984, 0.1031, 0.3447], ["Si", 0.8979, 0.8005, 0.3415], ["Si", 0.001, 0.4999, 0.341], ["C", 0.15, 0.05, 0.3081], ["C", 0.45, 0.15, 0.3081], ["C", 0.35, 0.45, 0.3081], ["C", 0.65, 0.55, 0.3081], ["C", 0.55, 0.85, 0.3081], ["C", 0.85, 0.95, 0.3081], ["C", 0.75, 0.25, 0.3081], ["C", 0.05, 0.35, 0.3081], ["C", 0.95, 0.65, 0.3081], ["C", 0.25, 0.75, 0.3081], ["Si", 0.0, 0.0, 0.2739], ["Si", 0.3, 0.1, 0.2739], ["Si", 0.2, 0.4, 0.2739], ["Si", 0.5, 0.5, 0.2739], ["Si", 0.4, 0.8, 0.2739], ["Si", 0.7, 0.9, 0.2739], ["Si", 0.6, 0.2, 0.2739], ["Si", 0.9, 0.3, 0.2739], ["Si", 0.8, 0.6, 0.2739], ["Si", 0.1, 0.7, 0.2739], ["C", 0.25, 0.25, 0.2396], ["C", 0.35, 0.95, 0.2396], ["C", 0.45, 0.65, 0.2396], ["C", 0.55, 0.35, 0.2396], ["C", 0.65, 0.05, 0.2396], ["C", 0.75, 0.75, 0.2396], ["C", 0.85, 0.45, 0.2396], ["C", 0.95, 0.15, 0.2396], ["C", 0.05, 0.85, 0.2396], ["C", 0.15, 0.55, 0.2396], ["Si", 0.1, 0.2, 0.2054], ["Si", 0.2, 0.9, 0.2054], ["Si", 0.3, 0.6, 0.2054], ["Si", 0.4, 0.3, 0.2054], ["Si", 0.5, 1.0, 0.2054], ["Si", 0.6, 0.7, 0.2054], ["Si", 0.7, 0.4, 0.2054], ["Si", 0.8, 0.1, 0.2054], ["Si", 0.9, 0.8, 0.2054], ["Si", 1.0, 0.5, 0.2054], ["C", 0.15, 0.05, 0.1712], ["C", 0.45, 0.15, 0.1712], ["C", 0.35, 0.45, 0.1712], ["C", 0.65, 0.55, 0.1712], ["C", 0.55, 0.85, 0.1712], ["C", 0.85, 0.95, 0.1712], ["C", 0.75, 0.25, 0.1712], ["C", 0.05, 0.35, 0.1712], ["C", 0.95, 0.65, 0.1712], ["C", 0.25, 0.75, 0.1712], ["Si", 0.0, 0.0, 0.1369], ["Si", 0.3, 0.1, 0.1369], ["Si", 0.2, 0.4, 0.1369], ["Si", 0.5, 0.5, 0.1369], ["Si", 0.4, 0.8, 0.1369], ["Si", 0.7, 0.9, 0.1369], ["Si", 0.6, 0.2, 0.1369], ["Si", 0.9, 0.3, 0.1369], ["Si", 0.8, 0.6, 0.1369], ["Si", 0.1, 0.7, 0.1369], ["C", 0.25, 0.25, 0.1027], ["C", 0.35, 0.95, 0.1027], ["C", 0.45, 0.65, 0.1027], ["C", 0.55, 0.35, 0.1027], ["C", 0.65, 0.05, 0.1027], ["C", 0.75, 0.75, 0.1027], ["C", 0.85, 0.45, 0.1027], ["C", 0.95, 0.15, 0.1027], ["C", 0.05, 0.85, 0.1027], ["C", 0.15, 0.55, 0.1027], ["Si", 0.0979, 0.1998, 0.0691], ["Si", 0.1944, 0.8998, 0.0676], ["Si", 0.3003, 0.6003, 0.0687], ["Si", 0.404, 0.3001, 0.068], ["Si", 0.5001, 0.9998, 0.0698], ["Si", 0.5993, 0.702, 0.0696], ["Si", 0.6941, 0.4016, 0.0676], ["Si", 0.7972, 0.1023, 0.0684], ["Si", 0.9044, 0.8021, 0.0676], ["Si", 0.0007, 0.503, 0.069], ["C", 0.1419, 0.0501, 0.0324], ["C", 0.4495, 0.1454, 0.0351], ["C", 0.3558, 0.4507, 0.033], ["C", 0.6473, 0.5562, 0.0342], ["C", 0.5497, 0.8515, 0.036], ["C", 0.8514, 0.9535, 0.0343], ["C", 0.7387, 0.252, 0.0318], ["C", 0.048, 0.3517, 0.0365], ["C", 0.9563, 0.6525, 0.0318], ["C", 0.2464, 0.7494, 0.0339], ["Si", 0.9815, 0.0328, 0.9976], ["Si", 0.2975, 0.1002, 0.0021], ["Si", 0.2024, 0.3866, 0.0035], ["Si", 0.4936, 0.536, 0.9988], ["Si", 0.3947, 0.8158, 0.0031], ["Si", 0.7041, 0.8886, 0.0028], ["Si", 0.5957, 0.1661, 0.9972], ["Si", 0.8931, 0.3173, 0.003], ["Si", 0.7998, 0.603, 0.0014], ["Si", 0.1164, 0.6726, 0.9962], ["O", 0.5266, 0.1967, 0.8106], ["Si", 0.5516, 0.7968, 0.4911], ["O", 0.2149, 0.5826, 0.8586], ["O", 0.1591, 0.3238, 0.8438], ["Sr", 0.8502, 0.6462, 0.6754], ["O", 0.1569, 0.5203, 0.9765], ["O", 0.686, 0.3833, 0.5227], ["O", 0.548, 0.245, 0.6052], ["O", 0.2809, 0.2006, 0.598], ["O", 0.6871, 0.4126, 0.8201], ["O", 0.6506, 0.5465, 0.4318], ["O", 0.2445, 0.3166, 0.6994], ["O", 0.5209, 0.935, 0.7802], ["O", 0.3782, 0.1488, 0.7473], ["Si", 0.1209, 0.4015, 0.6786], ["O", 0.6367, 0.2013, 0.4625], ["O", 0.6358, 0.326, 0.8927], ["O", 0.3543, 0.3718, 0.904], ["Si", 0.436, 0.0702, 0.7895], ["O", 0.9634, 0.0046, 0.5731], ["O", 0.5489, 0.6463, 0.5093], ["Si", 0.8872, 0.2796, 0.7354], ["O", 0.9322, 0.782, 0.8904], ["O", 0.5135, 0.2151, 0.9551], ["Si", 0.2793, 0.4266, 0.8608], ["O", 0.7206, 0.4393, 0.6366], ["O", 0.186, 0.6049, 0.7759], ["O", 0.1223, 0.7511, 0.9512], ["O", 0.7494, 0.373, 0.7332], ["O", 0.5103, 0.4387, 0.7626], ["O", 0.9424, 0.6467, 0.4336], ["Si", 0.5358, 0.361, 0.8065], ["O", 0.042, 0.0836, 0.8287], ["O", 0.2461, 0.244, 0.9784], ["Si", 0.7016, 0.2796, 0.6259], ["O", 0.8794, 0.7516, 0.6061], ["O", 0.4005, 0.1143, 0.6671], ["O", 0.4387, 0.68, 0.9768], ["O", 0.2619, 0.4386, 0.5582], ["Si", 0.8693, 0.9151, 0.6055], ["O", 0.1482, 0.8241, 0.8203], ["O", 0.4458, 0.9863, 0.6012], ["O", 0.7039, 0.9112, 0.7012], ["Si", 0.9231, 0.1618, 0.5606], ["Si", 0.1256, 0.6572, 0.8207], ["O", 0.848, 0.3366, 0.4553], ["Sr", 0.4771, 0.8274, 0.673], ["Si", 0.0155, 0.2512, 0.8281], ["O", 0.9999, 0.7566, 0.7331], ["Si", 0.8466, 0.6813, 0.8579], ["O", 0.8438, 0.1568, 0.5157], ["O", 0.6813, 0.8315, 0.4599], ["O", 0.1489, 0.051, 0.4338], ["O", 0.8603, 0.1139, 0.7282], ["Si", 0.1808, 0.3291, 0.5842], ["O", 0.7511, 0.7468, 0.9771], ["O", 0.9665, 0.6212, 0.8259], ["Si", 0.4214, 0.1429, 0.6162], ["O", 0.7116, 0.9634, 0.5944], ["O", 0.9424, 0.1838, 0.9768], ["O", 0.9796, 0.34, 0.6979], ["O", 0.3087, 0.0407, 0.8234], ["O", 0.417, 0.1464, 0.4347], ["O", 0.3465, 0.9569, 0.9775], ["O", 0.0574, 0.2576, 0.5574], ["O", 0.0857, 0.3587, 0.4342], ["O", 0.9054, 0.9809, 0.6524], ["O", 0.2914, 0.7582, 0.7199], ["O", 0.7324, 0.7545, 0.8309], ["Si", 0.7907, 0.0406, 0.6846], ["O", 0.5469, 0.4676, 0.9559], ["O", 0.1538, 0.9452, 0.8914], ["O", 0.9717, 0.9526, 0.9535], ["O", 0.4313, 0.8403, 0.4576], ["O", 0.552, 0.9061, 0.5296], ["Sr", 0.8104, 0.8912, 0.7726], ["O", 0.8759, 0.9624, 0.4348], ["Si", 0.1673, 0.9763, 0.841], ["Sr", 0.4548, 0.6943, 0.7783], ["O", 0.3602, 0.452, 0.434], ["O", 0.9659, 0.2914, 0.7809], ["O", 0.893, 0.295, 0.8605], ["O", 0.8229, 0.2339, 0.5943], ["O", 0.1214, 0.5619, 0.6927], ["Si", 0.6036, 0.4449, 0.7191], ["O", 0.7106, 0.1709, 0.6653], ["O", 0.5565, 0.7456, 0.6023], ["O", 0.6125, 0.6064, 0.7096], ["O", 0.8473, 0.4585, 0.9772], ["Si", 0.7532, 0.2734, 0.4927], ["O", 0.7986, 0.5438, 0.8841], ["O", 0.4133, 0.4403, 0.8312], ["O", 0.5084, 0.3384, 0.6925], ["Si", 0.3851, 0.2311, 0.7032], ["Sr", 0.4394, 0.4265, 0.5128], ["Si", 0.1473, 0.6834, 0.729], ["O", 0.1148, 0.3895, 0.6285], ["Si", 0.0452, 0.8556, 0.9196], ["O", 0.2172, 0.7373, 0.4345], ["Sr", 0.7183, 0.5825, 0.57], ["Si", 0.7594, 0.3945, 0.8656], ["O", 0.6599, 0.0245, 0.9764], ["Si", 0.5675, 0.8921, 0.5802], ["Si", 0.5075, 0.3458, 0.9242]]}, "structure_after_r2scan": {"lattice_angstrom": [[8.708, 4.354, 0.0], [-4.354, 8.708, 0.0], [0.0, 0.0, 31.798]], "sites_fractional": [["Si", 0.0103, 0.0053, 0.4075], ["Si", 0.2885, 0.0969, 0.4072], ["Si", 0.2167, 0.4049, 0.4065], ["Si", 0.5057, 0.501, 0.4072], ["Si", 0.3656, 0.792, 0.4141], ["Si", 0.7319, 0.8987, 0.4155], ["Si", 0.5738, 0.1849, 0.416], ["Si", 0.934, 0.3193, 0.4124], ["Si", 0.7991, 0.598, 0.4085], ["Si", 0.084, 0.6949, 0.4071], ["C", 0.253, 0.2505, 0.3741], ["C", 0.3447, 0.9437, 0.3771], ["C", 0.4469, 0.6544, 0.3779], ["C", 0.5531, 0.3422, 0.3784], ["C", 0.6488, 0.0443, 0.382], ["C", 0.7519, 0.7522, 0.3769], ["C", 0.8562, 0.45, 0.376], ["C", 0.9535, 0.1593, 0.3777], ["C", 0.0477, 0.8505, 0.3746], ["C", 0.1511, 0.5503, 0.3743], ["Si", 0.1006, 0.2028, 0.3414], ["Si", 0.1985, 0.8979, 0.3414], ["Si", 0.3006, 0.6021, 0.3416], ["Si", 0.4036, 0.2983, 0.3417], ["Si", 0.4999, 0.9957, 0.3443], ["Si", 0.5995, 0.7038, 0.3434], ["Si", 0.7034, 0.3964, 0.3433], ["Si", 0.7991, 0.1025, 0.3446], ["Si", 0.8985, 0.8006, 0.3415], ["Si", 0.0014, 0.4998, 0.341], ["C", 0.15, 0.05, 0.3081], ["C", 0.45, 0.15, 0.3081], ["C", 0.35, 0.45, 0.3081], ["C", 0.65, 0.55, 0.3081], ["C", 0.55, 0.85, 0.3081], ["C", 0.85, 0.95, 0.3081], ["C", 0.75, 0.25, 0.3081], ["C", 0.05, 0.35, 0.3081], ["C", 0.95, 0.65, 0.3081], ["C", 0.25, 0.75, 0.3081], ["Si", 0.0, 0.0, 0.2739], ["Si", 0.3, 0.1, 0.2739], ["Si", 0.2, 0.4, 0.2739], ["Si", 0.5, 0.5, 0.2739], ["Si", 0.4, 0.8, 0.2739], ["Si", 0.7, 0.9, 0.2739], ["Si", 0.6, 0.2, 0.2739], ["Si", 0.9, 0.3, 0.2739], ["Si", 0.8, 0.6, 0.2739], ["Si", 0.1, 0.7, 0.2739], ["C", 0.25, 0.25, 0.2396], ["C", 0.35, 0.95, 0.2396], ["C", 0.45, 0.65, 0.2396], ["C", 0.55, 0.35, 0.2396], ["C", 0.65, 0.05, 0.2396], ["C", 0.75, 0.75, 0.2396], ["C", 0.85, 0.45, 0.2396], ["C", 0.95, 0.15, 0.2396], ["C", 0.05, 0.85, 0.2396], ["C", 0.15, 0.55, 0.2396], ["Si", 0.1, 0.2, 0.2054], ["Si", 0.2, 0.9, 0.2054], ["Si", 0.3, 0.6, 0.2054], ["Si", 0.4, 0.3, 0.2054], ["Si", 0.5, 1.0, 0.2054], ["Si", 0.6, 0.7, 0.2054], ["Si", 0.7, 0.4, 0.2054], ["Si", 0.8, 0.1, 0.2054], ["Si", 0.9, 0.8, 0.2054], ["Si", 1.0, 0.5, 0.2054], ["C", 0.15, 0.05, 0.1712], ["C", 0.45, 0.15, 0.1712], ["C", 0.35, 0.45, 0.1712], ["C", 0.65, 0.55, 0.1712], ["C", 0.55, 0.85, 0.1712], ["C", 0.85, 0.95, 0.1712], ["C", 0.75, 0.25, 0.1712], ["C", 0.05, 0.35, 0.1712], ["C", 0.95, 0.65, 0.1712], ["C", 0.25, 0.75, 0.1712], ["Si", 0.0, 0.0, 0.1369], ["Si", 0.3, 0.1, 0.1369], ["Si", 0.2, 0.4, 0.1369], ["Si", 0.5, 0.5, 0.1369], ["Si", 0.4, 0.8, 0.1369], ["Si", 0.7, 0.9, 0.1369], ["Si", 0.6, 0.2, 0.1369], ["Si", 0.9, 0.3, 0.1369], ["Si", 0.8, 0.6, 0.1369], ["Si", 0.1, 0.7, 0.1369], ["C", 0.25, 0.25, 0.1027], ["C", 0.35, 0.95, 0.1027], ["C", 0.45, 0.65, 0.1027], ["C", 0.55, 0.35, 0.1027], ["C", 0.65, 0.05, 0.1027], ["C", 0.75, 0.75, 0.1027], ["C", 0.85, 0.45, 0.1027], ["C", 0.95, 0.15, 0.1027], ["C", 0.05, 0.85, 0.1027], ["C", 0.15, 0.55, 0.1027], ["Si", 0.098, 0.1991, 0.0689], ["Si", 0.1946, 0.8993, 0.0675], ["Si", 0.3006, 0.5997, 0.0684], ["Si", 0.4043, 0.2995, 0.068], ["Si", 0.5003, 0.9992, 0.0698], ["Si", 0.5993, 0.7013, 0.0695], ["Si", 0.6945, 0.401, 0.0676], ["Si", 0.798, 0.1012, 0.0682], ["Si", 0.9048, 0.8014, 0.0674], ["Si", 0.0011, 0.502, 0.0688], ["C", 0.142, 0.0494, 0.0324], ["C", 0.4499, 0.1449, 0.0352], ["C", 0.3566, 0.4497, 0.033], ["C", 0.6475, 0.5551, 0.0342], ["C", 0.5498, 0.8507, 0.036], ["C", 0.8526, 0.952, 0.0339], ["C", 0.7393, 0.251, 0.0322], ["C", 0.0484, 0.3505, 0.0365], ["C", 0.9565, 0.6512, 0.0319], ["C", 0.2461, 0.7488, 0.0339], ["Si", 0.983, 0.0313, 0.997], ["Si", 0.298, 0.0991, 0.0022], ["Si", 0.203, 0.3855, 0.0035], ["Si", 0.4949, 0.5347, 0.9987], ["Si", 0.3948, 0.8144, 0.0033], ["Si", 0.7041, 0.8875, 0.0029], ["Si", 0.5975, 0.1652, 0.9981], ["Si", 0.8934, 0.3157, 0.0033], ["Si", 0.8, 0.6018, 0.0016], ["Si", 0.116, 0.6708, 0.9965], ["O", 0.5439, 0.1881, 0.811], ["Si", 0.558, 0.7922, 0.4909], ["O", 0.2294, 0.5748, 0.8578], ["O", 0.1723, 0.3158, 0.8432], ["Sr", 0.8683, 0.6387, 0.6742], ["O", 0.1574, 0.519, 0.9767], ["O", 0.6927, 0.373, 0.5234], ["O", 0.5645, 0.2356, 0.6054], ["O", 0.298, 0.1898, 0.5975], ["O", 0.7025, 0.4041, 0.8211], ["O", 0.651, 0.5467, 0.4308], ["O", 0.2646, 0.3117, 0.7002], ["O", 0.5365, 0.9271, 0.7804], ["O", 0.3958, 0.1415, 0.7477], ["Si", 0.1382, 0.3903, 0.6788], ["O", 0.6413, 0.1951, 0.4624], ["O", 0.6508, 0.3238, 0.8944], ["O", 0.3668, 0.3656, 0.9029], ["Si", 0.4521, 0.0625, 0.7899], ["O", 0.9784, 0.9964, 0.5712], ["O", 0.5618, 0.6415, 0.5092], ["Si", 0.905, 0.2666, 0.7354], ["O", 0.9379, 0.7831, 0.8885], ["O", 0.5191, 0.2168, 0.9558], ["Si", 0.2925, 0.4187, 0.8598], ["O", 0.7395, 0.43, 0.6357], ["O", 0.1994, 0.5944, 0.7755], ["O", 0.1192, 0.7466, 0.9511], ["O", 0.7686, 0.3612, 0.7331], ["O", 0.531, 0.4308, 0.7627], ["O", 0.9435, 0.6465, 0.4329], ["Si", 0.5522, 0.3525, 0.8068], ["O", 0.0574, 0.0743, 0.8286], ["O", 0.2474, 0.243, 0.9786], ["Si", 0.7186, 0.2705, 0.6252], ["O", 0.8964, 0.7439, 0.6049], ["O", 0.4163, 0.1078, 0.6675], ["O", 0.4389, 0.6788, 0.9771], ["O", 0.2769, 0.4304, 0.5587], ["Si", 0.8857, 0.9073, 0.6041], ["O", 0.167, 0.8164, 0.8192], ["O", 0.4638, 0.9765, 0.6027], ["O", 0.7207, 0.901, 0.6996], ["Si", 0.9386, 0.1542, 0.5591], ["Si", 0.141, 0.6502, 0.82], ["O", 0.8473, 0.3359, 0.4545], ["Sr", 0.4936, 0.8145, 0.6725], ["Si", 0.0295, 0.2412, 0.8284], ["O", 0.0182, 0.749, 0.732], ["Si", 0.8587, 0.6744, 0.8569], ["O", 0.8588, 0.1537, 0.5142], ["O", 0.6839, 0.8318, 0.4593], ["O", 0.1499, 0.0508, 0.4332], ["O", 0.8767, 0.1015, 0.7277], ["Si", 0.1976, 0.3185, 0.5842], ["O", 0.7517, 0.7458, 0.9774], ["O", 0.981, 0.6189, 0.8251], ["Si", 0.438, 0.134, 0.6167], ["O", 0.728, 0.9548, 0.5926], ["O", 0.9412, 0.1825, 0.977], ["O", 0.9993, 0.324, 0.698], ["O", 0.3246, 0.0335, 0.8237], ["O", 0.4197, 0.1453, 0.4345], ["O", 0.3467, 0.9556, 0.9779], ["O", 0.0743, 0.2484, 0.5569], ["O", 0.0851, 0.3585, 0.4337], ["O", 0.9223, 0.9733, 0.6509], ["O", 0.3101, 0.7445, 0.7197], ["O", 0.7415, 0.7389, 0.8288], ["Si", 0.8079, 0.031, 0.6836], ["O", 0.5504, 0.4706, 0.9551], ["O", 0.1661, 0.9348, 0.8909], ["O", 0.9803, 0.9566, 0.9518], ["O", 0.4341, 0.8304, 0.4583], ["O", 0.5596, 0.9002, 0.5298], ["Sr", 0.825, 0.8761, 0.7711], ["O", 0.8762, 0.9629, 0.4339], ["Si", 0.1829, 0.9675, 0.8408], ["Sr", 0.4742, 0.6859, 0.7798], ["O", 0.3608, 0.4516, 0.4336], ["O", 0.9804, 0.2803, 0.7811], ["O", 0.9069, 0.2843, 0.861], ["O", 0.8387, 0.2239, 0.5932], ["O", 0.1347, 0.551, 0.6926], ["Si", 0.6241, 0.4354, 0.7194], ["O", 0.7283, 0.1615, 0.6646], ["O", 0.5743, 0.7363, 0.6018], ["O", 0.6353, 0.5965, 0.7096], ["O", 0.8474, 0.4569, 0.9777], ["Si", 0.7598, 0.2662, 0.4922], ["O", 0.818, 0.5366, 0.8839], ["O", 0.4259, 0.4308, 0.8298], ["O", 0.5281, 0.3298, 0.6929], ["Si", 0.4036, 0.2241, 0.7037], ["Sr", 0.4498, 0.4229, 0.5113], ["Si", 0.1643, 0.6728, 0.7286], ["O", 0.1327, 0.3775, 0.6288], ["Si", 0.0504, 0.8536, 0.9189], ["O", 0.2183, 0.7373, 0.4339], ["Sr", 0.7345, 0.5742, 0.5686], ["Si", 0.7753, 0.3869, 0.8665], ["O", 0.6599, 0.0235, 0.9768], ["Si", 0.5828, 0.8835, 0.58], ["Si", 0.5185, 0.3448, 0.9244]]}, "definitions": "The barrier for holes is the channel's valence edge less the insulator's, and that for electrons is the insulator's conduction edge less the channel's. By our own rule, the glass's valence edge passes over one filled level for every 20 anions, which in oxides usually puts it 0.2 to 0.7 eV under the highest, and with nitrogen can put it further. Its conduction edge passes over up to as many empty levels that are spread over fewer than ten atoms.", "run_times": ["r²SCAN and HSE06 on the channel's crystal in our DFT code (8 atoms): 9 s on 16 vCPUs (AMD EPYC).", "melt, quench and vibrations of the glass with PET-MAD, 6 runs (112 atoms): 2,653 to 2,902 s each on 4 vCPUs (AMD EPYC).", "r²SCAN relaxation of the glass in our DFT code, 6 runs (112 atoms): 242 to 534 s each on 16 vCPUs (AMD EPYC, Intel Xeon).", "levels of the glass in our DFT code, once with HSE06 and twice with dielectric-dependent PBE0, 6 runs (112 atoms): 227 to 497 s each on 16 vCPUs (AMD EPYC, Intel Xeon).", "melt and quench of the insulator on the channel with PET-MAD, 10 runs (234 atoms): 713 to 1,819 s each on 16 vCPUs (AMD EPYC, Intel Xeon).", "r²SCAN relaxation of the stack in our DFT code, 10 runs (234 atoms): 74 to 204 s each on 16 vCPUs (AMD EPYC, Intel Xeon)."]}